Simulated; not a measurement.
{"formula": "MoS2", "space_group": "R3m", "property": "point defect", "of": {"defect": "S vacancy", "site": ["S", "3a", 0, 0, 0.417]}, "method": {"name": "r²SCAN+rVV10 supercell at one k-point, searched from several starting structures in PBEsol, corrected for its size, and set against HSE06's band edges, with the energies of the states that are stable or nearly so from a larger supercell of 96 atoms", "program": "VASP 6.6.1, with our DFT code for the band edges and the permittivity, and pydefect 0.10.1 for the correction", "known_error": "Seven anion vacancies' levels were 0.6 eV from measured ones on average; formation energies were 0.5 eV off for Schottky and Frenkel pairs, nearly all in halides, and a like calculation of neutral oxygen vacancies was 0.8 eV off; those tests had no larger supercell."}, "caution": "Some of these results are doubtful; see the notes after them.", "values": {"host_band_gap_eV": 1.42, "stable_charges": [0, -1], "transition_levels": [{"charges": "0/-1", "above_valence_band_eV": 0.94, "below_conduction_band_eV": 0.48}], "formation_energy_with_fermi_level_at_valence_band_top_eV": {"0": 1.64, "-1": 2.58, "-2": 4.09, "-3": 5.86}, "formation_energy_with_fermi_level_in_mid_gap_eV": 1.64, "growth_for_these_energies": {"favours_the_defect": "most", "chemical_potentials_from_elements_at_0_K_eV": {"S": -1.49}, "in_equilibrium_with": ["elemental Mo"]}, "opposite_growth": {"chemical_potentials_from_elements_at_0_K_eV": {"S": 0.0}, "in_equilibrium_with": ["elemental S"], "adds_to_formation_energy_eV": 1.49}, "unpaired_electrons": {"0": 0, "-1": 1}, "capture_of_a_carrier": {"charge_before": -1, "captures": "hole", "zero_phonon_line_eV": 0.94, "relaxation_energy_eV": 0.08, "mean_phonon_energy_meV": null, "huang_rhys_factor": null, "classical_barrier_to_nonradiative_capture_eV": null, "emission_peak_if_radiative_eV": 0.87, "emission_width_at_300_K_eV": 0.15}}, "structure": {"cell": {"a": 3.175, "c": 18.582}, "sites": [["Mo", "3a", 0, 0, 0], ["S", "3a", 0, 0, 0.2497], ["S", "3a", 0, 0, 0.417]], "relaxed_in": "r²SCAN+rVV10", "starting_structure": "a measured one from the Crystallography Open Database"}, "ground_state": {"method": "r²SCAN+rVV10", "program": "our DFT code", "energy_above_hull_meV_per_atom": 0, "magnetic_order": "none"}, "notes_on_the_results": {"notes": ["Charges from +2 to −4 were calculated, in a supercell of 48 atoms whose images lie 9.6 Å apart. There, at one mean-value k-point, away from Γ, VASP relaxed 28 defect structures with PBEsol, and then, with r²SCAN+rVV10, the best at each charge that the defect held. A relaxation stops, often at its first step in the second functional, once it is predicted to gain under 4 meV more in the first or 8 meV in the second, and that gain is counted. One that runs out of steps may have up to 50 meV left. The size correction (after Kumagai and Oba) uses a static permittivity of 5.9 to 15.0 by axis. Each of two sites of S had its own search through the charges. The numbers here are for the site S2, on which the defect costs least in r²SCAN+rVV10, to within 0.1 eV, in mid-gap.", "Aligned by the mean electrostatic potential, HSE06's valence-band top lies 0.28 eV below r²SCAN+rVV10's, and its conduction-band bottom 0.10 eV above r²SCAN+rVV10's, whose gap is 1.04 eV with the supercell's settings. Unless it is said below, a deep level stays put while those edges move, so its depth changes by that edge's shift.", "With r²SCAN+rVV10, VASP also relaxed the states that are stable or nearly so in a larger supercell, of 96 atoms whose images lie 12.7 Å apart, and corrected them likewise. That changed their energies by +0.08 eV at 0, +0.16 eV at −1 and +0.32 eV at −2. The results include those changes, while the structures, the relaxation that follows a capture and any other state's energy are the first cell's. Counting from the valence-band top, the first cell alone gave (0/−1) at 0.86 eV; (−1/−2) at 1.35 eV.", "At a charge of 0, its 3 nearest Mo (at first 2.40 Å away) move by under 0.05 Å on average. At a charge of −1, with one unpaired electron and 76% of the atoms' spin on two Mo, its 3 nearest Mo (at first 2.40 Å away) move about 0.05 Å outwards.", "At a charge of −1 the defect can capture a hole from the valence-band top, which frees 0.94 eV. The atoms then move, by 1.2 amu^½ Å in mass-weighted distance, and give 0.08 eV to phonons, so the emission peaks at 0.87 eV. They relax too little within the cell for the phonons' energy to be told from noise, but by a classical estimate the band is 0.15 eV wide at half its height at 300 K. As it came, that energy is 27 meV, for a Huang–Rhys factor of 2.8, which is only for information. The two states' parabolas cross 2.5 eV up, which is the classical barrier to capture without light. Any error in HSE06's gap passes into these energies. With so little relaxation the barrier can't be told from noise either. In our tests in GaN, this method's emission peaks were 0.15 to 0.9 eV too low.", "The levels on the other site are only for information, and are from r²SCAN+rVV10's energies in the first supercell, counted from HSE06's valence-band top. On S1 it costs 0.02 eV less in mid-gap, and has (0/−1) at 0.87 eV; (−1/−2) at 1.35 eV.", "With the Fermi level at the valence-band top, the formation energy is 8.28 eV at a charge of −4. By these runs that charge is never stable, and in a larger cell the defect may not keep it.", "At a charge of −3, where it isn't stable, the last carriers may be the band's own, which only so small a cell holds near the defect. The size correction reaches 1.9 eV in the first supercell, so the energy at a charge of −3 is less sure. An element's sites are numbered in the order in which the structure lists them.", "The remaining notes are on the crystal's structure and ground state.", "At its size, the gap in r²SCAN+rVV10 is typically 20 to 40% too narrow, by our tests, and can be under half the real one."]}, "run_times": {"this_property": ["Our DFT code, r²SCAN single point, 2 runs (3 atoms): 2 s (196 k-points) and 3 s (722 k-points) on 4 vCPUs (AMD EPYC).", "Our DFT code, r²SCAN single point with band energies, 3 runs (3 atoms): from 6 s (196 k-points, bands at 38 k-points) to 9 s (196 k-points, bands at 151 k-points) on 4 vCPUs (AMD EPYC), summing to 23 s.", "Our DFT code, HSE06 single point with band energies (3 atoms, 432 k-points, bands at 2 k-points): 18 s on 16 vCPUs (AMD EPYC).", "Our DFT code, r²SCAN DFPT Γ-point phonons, permittivity and Born charges with their ground state (3 atoms, 338 k-points, further k-points of its own for the field's response): 28 s on 4 vCPUs (AMD EPYC).", "pydefect, finite-size charge corrections, 35 runs: 2 to 3 s each on 4 vCPUs, summing to 78 s.", "Its runs, timed or not, include those on the perfect crystal, and any on an element, but not those behind its hull of competing phases."]}}